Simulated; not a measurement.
{"material": "amorphous SiO₂/largely crystalline HfO₂ with an oxide layer of 75% Ga and 25% Sn", "family": "dipole layers between amorphous silica and largely crystalline hafnia", "design": {"dopant": "Ga", "codopant": "Sn", "share": 25}, "added_cations_1e14_per_cm2": {"Ga": 5.44, "Sn": 1.81}, "method": "Learned potentials made this structure. NEP89 quenched the two films, and PET-MAD relaxed them, and then, with every mass set to 25 u, melted the middle of the stack at 5000 K, held it at 3200 K for 4.5 ps, cooled it to 1400 K in 9 ps and then to 100 K, and relaxed it. r²SCAN at 500 eV (PAW, Γ point, dipole correction) then relaxed it for up to 12 steps, towards 0.12 eV/Å. Atoms tagged 0 stayed where the potentials put them, and those tagged 2 moved as one body. The undoped stacks' and crystalline oxides' values were calculated beforehand in the DFT code, with the same PAW files. A threshold shift is the vacuum step of a blank, which is the same stack with a layer of HfO₂, less this stack's.", "check_against_measurements": "This method missed its check: for six elements, differences between mean shifts were 0.32 V off, where 0.25 was allowed and predicting no change gives 0.44. That supports a large change's direction, and not its size. The other quantities are unchecked. No measured shift was compared for Ga. No measured shift was compared for Sn.", "limits": "There is no silicon channel, gate metal or fixed charge, and the layer was put at the interface by hand. The potentials have no explicit long-range electrostatics. PET-MAD's energies favour large dipoles more than r²SCAN's do, so it probably exaggerates differences between layers. The slab's free faces can set its gap. The melt's height is fixed by an assumed volume for each oxide, which the added thickness mostly repeats.", "note": "This is one small glass. Its step scatters from glass to glass by 0.6 to 1.2 V, depending on the layer, so only the mean of many is a prediction. A state's shares are as the DFT code divides it among the atoms, and another division would give other shares.", "zero_of_the_shifts": "The blank only adds HfO₂ to HfO₂, which should shift nothing, yet its vacuum step lies 0.26 ± 0.05 V from that of the stack with no layer, for an unknown cause. So the zero of these shifts is unsure by about that much, and those from the blank were mostly more negative than the measured ones.", "threshold_shift_of_all_cells_V": {"mean": 0.078, "standard_error": 0.067, "cells": 119, "mean_from_the_stack_with_no_layer": 0.344}, "r2SCAN": {"vacuum_step_hafnia_less_silica_eV": -1.11, "slab_gap_eV": 2.683, "highest_filled_state_shares": {"O": 0.95, "Si": 0.0, "Hf": 0.02, "Ga": 0.03, "Sn": 0.0}, "lowest_empty_state_shares": {"O": 0.56, "Si": 0.05, "Hf": 0.02, "Ga": 0.03, "Sn": 0.33}, "threshold_shift_V": -0.507, "largest_force_left_eV_per_angstrom": 1.671, "dopants": {"Ga": {"effective_coordination_number": 3.82, "oxygen_bond_angstrom": 1.842, "share_of_its_oxygens_on_Si": 0.39, "share_of_its_oxygens_on_Hf": 0.56}, "Sn": {"effective_coordination_number": 5.29, "oxygen_bond_angstrom": 2.05, "share_of_its_oxygens_on_Si": 0.25, "share_of_its_oxygens_on_Hf": 0.75}}, "Si_O_Si_bridges": 41, "oxygens_on_one_Si": 14, "O_O_bonds": 0}, "structure_from_the_learned_potentials": {"cell_angstrom": [10.5, 10.5, 29.0], "elements": "O O O O Si O Si O O O O O Si O O Si Si Si O Si Si O O O Si O Si O O Si O O O Si O O O O O Si Si O O Si O O O O O Si Si O O O O O O Si Si O Si O O O Si Si O O Si O O Si O O Hf Hf O O O O O O O O O Hf Hf O Hf O Hf Hf Hf Hf O O Hf O Hf O O O O O O O O Hf Hf O Hf Hf Hf O O O Hf O O O O O O Hf O Hf O O O O O O Hf Hf O O O Hf O O O O Hf Hf Ga Sn O Ga O O Ga Ga O O O O O O O O Sn Ga Ga O O", "tags": "101100001101111010111001000011101101111100010001011101000000111001010010112112121122211212111222212212111212222211222221211211111212212111122212111111111111111111111", "positions_angstrom": [[4.334, 8.305, 10.289], [8.443, 6.073, 7.993], [5.092, 3.24, 17.856], [5.3, 10.098, 12.052], [9.724, 2.888, 8.474], [2.887, 0.908, 8.178], [4.263, 3.494, 7.146], [10.034, 6.24, 5.983], [0.729, 9.255, 10.31], [1.191, 10.214, 12.77], [4.219, 4.968, 6.479], [7.757, 5.409, 10.349], [3.435, 1.838, 9.426], [4.727, 5.907, 10.832], [10.104, 6.533, 10.355], [7.697, 0.242, 6.004], [0.76, 4.356, 13.806], [8.454, 5.959, 6.359], [6.969, 1.644, 11.479], [0.872, 6.341, 11.38], [4.772, 5.41, 12.409], [3.634, 6.554, 8.341], [2.22, 6.694, 6.177], [9.284, 9.023, 12.206], [1.938, 1.7, 7.092], [7.77, 4.581, 5.769], [6.352, 8.117, 6.263], [4.83, 7.526, 6.119], [8.584, 3.602, 11.921], [5.446, 1.137, 11.556], [9.575, 1.261, 12.158], [3.028, 2.708, 6.39], [8.91, 8.793, 9.107], [9.072, 5.638, 9.444], [8.655, 2.882, 7.286], [9.036, 2.06, 9.724], [0.952, 7.651, 12.362], [4.37, 1.854, 12.603], [2.338, 2.156, 10.559], [8.545, 2.112, 11.309], [7.491, 9.409, 8.647], [9.236, 10.458, 5.56], [0.541, 7.594, 8.078], [0.338, 9.126, 11.904], [6.641, 9.567, 5.531], [3.904, 3.24, 8.738], [10.012, 4.357, 9.109], [6.622, 9.675, 9.956], [6.643, 8.289, 7.846], [3.72, 6.806, 9.963], [9.319, 3.782, 16.118], [5.44, 10.09, 17.22], [7.672, 0.173, 7.638], [8.442, 6.054, 12.863], [0.144, 10.117, 7.845], [0.609, 8.67, 5.676], [5.844, 3.1, 6.975], [0.024, 8.908, 8.926], [0.727, 7.261, 6.477], [7.322, 1.73, 5.452], [7.72, 4.964, 11.935], [0.665, 5.008, 12.284], [2.221, 6.451, 10.49], [1.306, 0.767, 5.92], [0.179, 10.134, 6.215], [5.689, 8.876, 11.029], [0.671, 2.4, 7.893], [6.211, 4.634, 12.432], [3.73, 6.478, 6.744], [7.495, 7.1, 5.717], [4.775, 1.237, 10.086], [7.357, 3.101, 6.358], [8.571, 6.895, 18.824], [3.11, 0.223, 15.006], [7.416, 7.047, 23.12], [0.614, 3.549, 19.168], [4.744, 1.694, 19.975], [8.564, 1.797, 23.548], [2.233, 2.286, 19.214], [8.89, 3.549, 21.735], [10.024, 8.98, 19.935], [1.925, 7.942, 19.278], [3.314, 5.294, 23.546], [0.917, 3.544, 21.542], [0.878, 8.797, 23.501], [8.924, 10.41, 18.781], [3.472, 9.392, 16.616], [8.566, 8.795, 23.548], [5.993, 3.143, 16.128], [6.165, 3.549, 21.536], [8.012, 7.947, 13.298], [1.536, 0.342, 19.398], [8.425, 7.135, 16.706], [7.417, 3.547, 23.122], [3.32, 8.801, 23.545], [6.124, 8.799, 23.49], [4.756, 8.799, 22.015], [4.19, 3.234, 15.181], [10.008, 8.798, 22.026], [3.319, 1.798, 23.544], [8.024, 2.85, 16.192], [3.636, 3.547, 21.727], [6.416, 7.106, 17.535], [4.845, 8.43, 19.779], [3.156, 10.273, 18.391], [3.64, 7.048, 21.735], [10.378, 3.51, 17.364], [4.756, 1.799, 22.015], [7.42, 0.046, 23.122], [0.875, 1.799, 23.503], [10.007, 1.798, 22.027], [2.169, 3.546, 23.125], [5.726, 0.069, 19.164], [6.551, 7.88, 11.928], [8.889, 7.05, 21.73], [6.119, 5.298, 23.492], [2.169, 7.047, 23.126], [6.166, 7.046, 21.534], [0.918, 7.05, 21.541], [4.844, 5.429, 19.866], [3.639, 0.05, 21.728], [3.818, 7.325, 17.143], [2.095, 8.395, 15.364], [2.174, 0.047, 23.127], [10.405, 0.722, 15.149], [6.737, 7.338, 19.459], [6.062, 5.019, 15.769], [7.334, 1.09, 18.732], [10.209, 1.764, 19.885], [0.872, 5.302, 23.494], [7.132, 7.38, 15.093], [8.562, 5.3, 23.545], [4.753, 5.297, 22.017], [5.295, 6.758, 15.573], [6.123, 1.8, 23.489], [7.318, 9.198, 19.522], [10.319, 5.278, 19.904], [3.965, 3.509, 19.328], [0.09, 7.138, 17.217], [8.892, 0.047, 21.736], [0.918, 0.046, 21.546], [6.167, 0.047, 21.536], [3.485, 6.832, 19.034], [10.003, 5.301, 22.021], [0.8, 7.099, 15.496], [0.085, 7.159, 19.208], [7.751, 9.789, 14.437], [0.28, 1.268, 13.499], [8.875, 5.332, 16.232], [8.577, 9.38, 17.061], [2.847, 2.925, 12.098], [6.299, 10.049, 15.515], [0.315, 0.112, 17.986], [1.34, 5.522, 14.753], [10.024, 3.658, 14.612], [3.446, 4.52, 12.522], [4.883, 8.836, 15.137], [1.472, 2.829, 13.384], [9.678, 7.962, 14.96], [4.678, 6.461, 13.648], [3.042, 9.055, 13.558], [4.167, 1.613, 14.513], [9.358, 9.833, 15.41], [5.906, 1.272, 15.065], [2.438, 4.928, 18.96]]}, "structure_after_r2SCAN": {"cell_angstrom": [10.5, 10.5, 29.0], "elements": "O O O O Si O Si O O O O O Si O O Si Si Si O Si Si O O O Si O Si O O Si O O O Si O O O O O Si Si O O Si O O O O O Si Si O O O O O O Si Si O Si O O O Si Si O O Si O O Si O O Hf Hf O O O O O O O O O Hf Hf O Hf O Hf Hf Hf Hf O O Hf O Hf O O O O O O O O Hf Hf O Hf Hf Hf O O O Hf O O O O O O Hf O Hf O O O O O O Hf Hf O O O Hf O O O O Hf Hf Ga Sn O Ga O O Ga Ga O O O O O O O O Sn Ga Ga O O", "tags": "101100001101111010111001000011101101111100010001011101000000111001010010112112121122211212111222212212111212222211222221211211111212212111122212111111111111111111111", "positions_angstrom": [[4.315, 8.181, 10.394], [8.443, 6.073, 7.993], [5.786, 3.485, 17.741], [5.148, 9.953, 12.081], [9.724, 2.888, 8.474], [2.887, 0.908, 8.178], [4.263, 3.494, 7.146], [10.034, 6.24, 5.983], [0.926, 9.101, 10.23], [2.113, 9.739, 12.468], [4.219, 4.968, 6.479], [7.761, 5.375, 10.32], [3.433, 1.84, 9.418], [4.742, 5.755, 10.688], [10.114, 6.504, 10.331], [7.697, 0.242, 6.004], [0.917, 4.262, 13.663], [8.454, 5.959, 6.359], [6.977, 1.428, 11.504], [0.903, 6.148, 11.265], [4.754, 5.571, 12.32], [3.634, 6.554, 8.341], [2.22, 6.694, 6.177], [9.816, 9.098, 12.334], [1.938, 1.7, 7.092], [7.77, 4.581, 5.769], [6.352, 8.117, 6.263], [4.83, 7.526, 6.119], [8.386, 3.527, 11.966], [5.419, 1.045, 11.58], [9.654, 1.314, 12.111], [3.028, 2.708, 6.39], [8.909, 8.851, 9.21], [9.068, 5.626, 9.417], [8.655, 2.882, 7.286], [8.99, 2.072, 9.718], [1.162, 7.368, 12.32], [4.432, 1.852, 12.632], [2.362, 2.218, 10.554], [8.505, 2.069, 11.293], [7.491, 9.409, 8.647], [9.236, 10.458, 5.56], [0.541, 7.594, 8.078], [0.824, 8.91, 11.854], [6.641, 9.567, 5.531], [3.904, 3.24, 8.738], [10.012, 4.357, 9.109], [6.522, 9.703, 9.904], [6.643, 8.289, 7.846], [3.71, 6.706, 9.919], [9.43, 3.661, 15.953], [5.694, 9.946, 16.925], [7.672, 0.173, 7.638], [8.678, 6.054, 12.717], [0.144, 10.117, 7.845], [0.609, 8.67, 5.676], [5.844, 3.1, 6.975], [0.024, 8.908, 8.926], [0.727, 7.261, 6.477], [7.322, 1.73, 5.452], [7.754, 5.01, 11.916], [0.717, 4.781, 12.122], [2.238, 6.229, 10.374], [1.306, 0.767, 5.92], [0.179, 10.134, 6.215], [5.717, 8.801, 10.98], [0.671, 2.4, 7.893], [6.246, 4.961, 12.515], [3.73, 6.478, 6.744], [7.495, 7.1, 5.717], [4.739, 1.19, 10.125], [7.357, 3.101, 6.358], [8.826, 6.759, 18.526], [3.357, -0.011, 14.828], [7.684, 6.93, 22.782], [0.918, 3.445, 18.878], [5.035, 1.621, 19.611], [8.832, 1.68, 23.21], [2.537, 2.21, 18.84], [9.158, 3.431, 21.397], [10.267, 8.831, 19.624], [2.169, 7.893, 18.888], [3.581, 5.176, 23.207], [1.184, 3.427, 21.204], [1.145, 8.679, 23.162], [9.204, 10.278, 18.536], [3.735, 9.282, 16.529], [8.833, 8.678, 23.21], [6.13, 3.192, 15.866], [6.432, 3.432, 21.197], [8.317, 7.968, 13.098], [1.81, 0.289, 19.123], [8.705, 7.041, 16.454], [7.684, 3.43, 22.783], [3.587, 8.683, 23.206], [6.391, 8.681, 23.151], [5.023, 8.682, 21.677], [4.03, 2.88, 15.714], [10.275, 8.68, 21.688], [3.586, 1.68, 23.206], [8.159, 2.71, 15.98], [3.903, 3.43, 21.389], [6.683, 6.873, 17.206], [5.114, 8.316, 19.459], [3.499, 10.23, 18.207], [3.908, 6.93, 21.397], [10.566, 3.39, 17.089], [5.023, 1.682, 21.676], [7.687, -0.072, 22.783], [1.142, 1.681, 23.165], [10.275, 1.681, 21.689], [2.437, 3.428, 22.787], [6.01, -0.049, 18.921], [6.767, 7.931, 11.801], [9.156, 6.933, 21.392], [6.387, 5.181, 23.154], [2.437, 6.93, 22.788], [6.434, 6.928, 21.195], [1.186, 6.933, 21.203], [5.136, 5.362, 19.567], [3.907, -0.067, 21.39], [4.145, 7.281, 16.958], [2.487, 8.135, 15.1], [2.442, -0.071, 22.788], [10.84, 0.44, 14.886], [6.989, 7.182, 19.181], [5.874, 4.92, 15.028], [7.614, 0.945, 18.48], [10.513, 1.635, 19.535], [1.139, 5.184, 23.155], [7.385, 7.331, 14.831], [8.829, 5.183, 23.206], [5.02, 5.179, 21.679], [5.595, 6.779, 15.473], [6.391, 1.683, 23.15], [7.579, 9.04, 19.212], [10.604, 5.162, 19.565], [4.329, 3.429, 18.964], [0.333, 6.982, 16.944], [9.16, -0.07, 21.397], [1.185, -0.071, 21.208], [6.434, -0.071, 21.197], [3.714, 6.725, 18.843], [10.271, 5.183, 21.682], [1.052, 7.023, 15.249], [0.357, 7.04, 18.939], [7.998, 9.802, 14.24], [0.065, 1.681, 13.582], [8.981, 5.193, 15.934], [8.84, 9.248, 16.816], [2.984, 2.955, 12.053], [6.54, 10.122, 15.276], [0.629, -0.078, 17.699], [1.437, 5.37, 14.648], [10.133, 3.457, 14.388], [3.584, 4.521, 12.652], [5.157, 8.8, 14.797], [1.67, 2.785, 13.369], [9.925, 7.858, 14.745], [4.449, 6.938, 13.263], [3.539, 8.811, 13.5], [4.186, 1.552, 14.547], [9.626, 9.717, 15.203], [6.041, 1.311, 14.801], [2.748, 4.848, 18.661]]}, "run_times": ["melt and quench of 2 cells with the learned potential PET-MAD, 64 runs (165 atoms): 4,170 to 7,216 s each on 4 vCPUs (AMD EPYC).", "r²SCAN relaxation, 128 runs (165 atoms): 129 to 1,462 s each on 16 vCPUs (AMD EPYC, Intel Xeon).", "HSE06 single point, 4 runs (165 atoms): 573 to 1,313 s each on 16 vCPUs (AMD EPYC, Intel Xeon)."]}